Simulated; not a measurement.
{"formula": "CuNi5Se8", "space_group": "F-43m", "property": "orbital make-up of the electronic states", "method": {"name": "r²SCAN, with Löwdin's projections of the states", "program": "our DFT code", "known_error": "In our tests on 61 crystals, our DFT code and VASP agreed within 0.05 eV on a centre and 1 point on a share nine times in ten, but another choice of orbitals often changes a share by 10 to 60% of itself, and typically moves a centre by 0.1 eV, or by 0.3 for an early metal's d and 0.7 for a metal's p."}, "notes": ["Our DFT code projects the states on free atoms' orbitals, made orthogonal by Löwdin's method, and our own script averages over energy, so counts and shares are approximate.", "A shell's centre is the mean energy of the middle 80% of its filled states, over all its element's atoms, and its marks are the means around their 10% and 90% points. Its count includes its share of the bonds, so a formally empty shell has one too.", "Energies are from the Fermi level, and states are counted down to −12 eV, or −17 for Se 4p. A shell may have gaps between its marks, so its centre is a mean and needn't be a level. Weight in a distant band can pull a mark far out, and the centre too.", "Densities of states are of both spins, and are converged to about 5%, except beside narrow peaks and in dips. Those at the Fermi level are averaged over about 0.1 eV, so beside a steep edge they take in its tail.", "The rest of the states lies in shells that aren't named, such as most elements' outer s, or in no orbital, as between the atoms. Most metals' empty p shells aren't projected on, so their neighbours' counts and shares take in part of that weight.", "These states are calculated without spin–orbit coupling, which would split Se 4p.", "The remaining notes are on the crystal's structure and ground state.", "Without a U, r²SCAN can turn an insulating sulfide or selenide with moments into a metal, as r²SCAN did GaV₄S₈ in our tests, though most such metals had no gap in HSE06 either.", "r²SCAN can give a metal moments that are too large, or that the real one lacks, and can choose the wrong order."], "values": {"filled_shells": {"Cu 3d": {"electrons_per_atom": 9.6, "centre_eV": -2.98, "lower_mark_eV": -4.5, "upper_mark_eV": -1.7}, "Ni 3d": {"electrons_per_atom": 8.6, "centre_eV": -2.63, "lower_mark_eV": -4.5, "upper_mark_eV": -1.2}, "Se 4p": {"electrons_per_atom": 4.5, "centre_eV": -3.93, "lower_mark_eV": -6.2, "upper_mark_eV": -1.1}}, "states_at_the_fermi_level_per_eV_per_atom": 0.51, "mean_states_per_eV_per_atom_in_ranges_from_the_fermi_level": {"−1.5 to 0 eV": 0.55, "−0.3 to 0 eV": 0.42, "0 to 0.3 eV": 0.57, "0 to 1.5 eV": 0.64}, "shares_at_the_fermi_level_percent": {"Se 4p": 57, "Ni 3d": 34, "Cu 3d": 4, "the rest": 5}, "states_at_the_fermi_level_per_eV_per_atom_of_its_element": {"Cu 3d": 0.27, "Ni 3d": 0.49, "Se 4p": 0.51}}, "structure": {"cell": {"a": 10.019}, "sites": [["Cu", "4a", 0, 0, 0], ["Ni", "4c", 0.25, 0.25, 0.25], ["Ni", "16e", 0.625, 0.625, 0.625], ["Se", "16e", 0.3836, 0.3836, 0.3836], ["Se", "16e", 0.8646, 0.8646, 0.8646]], "relaxed_in": "r²SCAN", "starting_structure": "a calculated one from the Open Quantum Materials Database"}, "ground_state": {"method": "r²SCAN", "program": "our DFT code", "energy_above_hull_meV_per_atom": 4, "magnetic_order": "ferrimagnetic"}, "notes_on_the_results": {"notes": ["Within 1.5 eV of the Fermi level the density of states, per eV and atom and averaged over about 0.1 eV, is highest (0.88) at the lower end of that range. Within 1.5 eV of the Fermi level it is lowest (0.32) at the upper end of that range."]}, "run_times": {"this_property": ["Our DFT code, r²SCAN single point with density of states (14 atoms, 6×6×6 k-mesh, 12×12×12 k-mesh for the density of states, spin-polarised): 2.2 min on 16 vCPUs (AMD EPYC)."]}}